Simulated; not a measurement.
{"step": "MoCl4* → MoCl3* + Cl*", "covered_by": "Mo*, 24 in the cell, or 17.7 a nm²", "face": "Mo₃Si(110)", "about": "Part of a network of reactions for the thermal atomic layer deposition of Mo3Si on itself. The slab was cut from the crystal at rev-vdW-DF2's lattice (a = 4.891 Å), and is 6.7 Å thick, with its lowest 44% of atoms held and Si outermost. In rev-vdW-DF2 it had the lowest surface energy of 15 endings of 5 low-index faces that aren't polar, each in its smallest cell, at chemical potentials midway between those of the film's equilibria with its two neighbouring solids. In rev-vdW-DF2's tests of this slab with Cl, CO and an adatom, a finer k-mesh than the energies' moved an energy of adsorption by up to 0.008 eV (0.5%), a wider cell (where the site was the same) by 0.005 eV (0.3%), and more held layers by 0.05 eV (3.1%), where the percentages are of those energies' mean size.", "method": "Plane-wave PAW DFT in our DFT code. rev-vdW-DF2 made the structures and vibrations, from starts that learned potentials proposed, and r²SCAN+rVV10, optB88-vdW and RPBE are single points on those structures. optB88-vdW is close kin to rev-vdW-DF2, so their agreement shows little. RPBE has no dispersion, so it binds large fragments too weakly, to the slab and to each other. A star marks what is adsorbed. Energies are electronic, with no zero-point energy unless they say so. PET-MAD ran with D3 dispersion. The slab is Mo48Si24, with its lowest 32 atoms held, in a cell of 1.35 nm² by 25 Å, with a dipole correction. Its k-mesh is 2×2 shifted for structures and 3×3 shifted for energies, which are extrapolated from a Gaussian smearing of 0.2 eV. Each energy had a search for lower electronic states. rev-vdW-DF2's also tested for a magnet, and the other methods have spin only where it found one. In a bond or a structure the slab's atoms are marked (s) and the layer's (l), and z is from the slab's highest atom under the layer alone. Atoms count as bonded within 1.22 times the sum of their covalent radii plus 0.1 Å, and hollows of different stacking aren't told apart. Wavenumbers are with the slab held still, so by the reduced mass the stretch of a bond to one of its atoms is too low, by up to about half where that atom is much the lighter. The layer is held still too, so the stretch of a heavy atom's bond to one of its light atoms can be several times too low. The layer serves as the surface. Its atoms stay near their places in the lowest arrangement found in which all touch the slab, and none of the slab's moves by over about 1.8 Å. Each energy is taken against that layer alone. Whatever the equation names is added to the whole layer. Whether such a layer would form, or last at a process's temperature, isn't tested here. Each reactant and product is at its lowest found, in a cell of its own with the whole layer.", "the_layer_alone_in_rev-vdW-DF2": {"copies_by_their_bonds": {"Mo to 3 Mo and 3 Si": 8, "Mo to 2 Mo and 2 Si": 8, "Mo to 1 Si": 8}, "contacts_of_bonding_length_between_copies": {"Mo–Mo": 80}}, "search": "The learned potential PET-MAD began 18 scans and 40 guesses with the bonds half made, and refined the lowest. DFT tried 3 of its lowest paths, and a lower one may exist. Moves between sites are taken to be faster than the step.", "known_errors": ["Against 15 barriers of small molecules on Ru, Rh, Ir and NiAl, derived from measurements (three are those of functionals that match molecular beams, one of them RPBE), the mean absolute error was 0.41 eV (46% of the mean size) in rev-vdW-DF2, 0.50 (55%) in r²SCAN+rVV10, 0.35 (39%) in optB88-vdW and 0.16 (18%) in RPBE. On average rev-vdW-DF2 put the 7 from the gas 0.56 eV (77%) too low, the 5 splittings on the surface 0.29 eV (31%) too low and the 3 recombinations 0.28 eV (22%) too high. In rev-vdW-DF2, 29 differences between them of over 0.2 eV (0.87 on average) were 58% off, and 86% had the right sign. So rev-vdW-DF2 missed our pass mark (0.2 eV and 25%, with differences under 50% off and 85% right in sign). RPBE met it. Trends between faces are barely tested. No measured case had a halogen, a precursor or a large ligand, or was on Mo or a silicide.", "In all 26 whole reactions that were checked against tabulated enthalpies (of metal halides, carbonyls and RuO₄), all four methods put the way from the gaseous precursor to the film too far uphill, by a mean 1.6 to 1.9 eV a molecule (47% to 57% of the mean size). Their spread doesn't show this error, and how it's shared among the steps is unknown.", "That check is of clean faces. Among spectators only two values were checked, water's binding among O on Ru and CO's barrier to burning among O on Rh (with 0.44 of a layer, against the measured 0.5), and the mean absolute error was 0.18 eV (20% of the mean size) in rev-vdW-DF2, 0.33 (37%) in r²SCAN+rVV10, 0.18 (21%) in optB88-vdW and 0.27 (30%) in RPBE. These are too few for a pass.", "A lower arrangement may exist. A fragment that is no step's reactant has seldom had such a start.", "Of 161 random states and tops on covered faces, a search twice as long from another seed found one lower by over 0.1 eV for 29 (18%), by 1.12 eV at most, and only a higher one for 25. It found one for 1 of the 2 that had none.", "In 14 random cases with no spin in the narrower cells, VASP's r²SCAN+rVV10 gave the saddles' heights over their two ends within 0.008 eV of this program's on average (1.0% of their mean size), and 0.04 eV at worst."], "outcome": "On the lowest proposed path DFT found no saddle, and its start relaxed straight to the products. The top is no stationary point: DFT relaxed it with its reacting coordinates held where PET-MAD's path was highest, and with springs on any other bond within the adsorbate that was about to part.", "top_above_the_free_molecule_eV": {"covered": {"rev-vdW-DF2": -7.66, "r²SCAN+rVV10": -7.95, "optB88-vdW": -7.58, "RPBE": -5.81, "range": "2.14 eV, 30% of their mean size (0.37 eV without RPBE)", "signs": "agree"}, "clean": {"rev-vdW-DF2": -3.16, "r²SCAN+rVV10": -2.86, "optB88-vdW": -3.04, "RPBE": -1.25}}, "in_rev-vdW-DF2": {"apart": {"Cl*": "Cl to 2 Mo"}, "along_the_path": {"top": {"eV_against_the_top_on_the_structures_mesh": 0.0, "parting_Mo1–Cl3_Å": 2.85, "bonded": "Mo to 6 Mo; Cl to 2 Mo; Cl to 1 Mo (×3)"}, "after": {"eV_against_the_top_on_the_structures_mesh": -0.16, "parting_Mo1–Cl3_Å": 3.62, "bonded": "Mo to 6 Mo; Cl to 2 Mo; Cl to 1 Mo (×3)"}}, "at_the_top": {"bonds_to_the_slab_Å": {"Mo1–Mo(l)": [2.59, 2.64, 2.71, 2.77, 2.93, 3.04], "Cl2–Mo(l)": [2.54, 2.55], "Cl3–Mo(l)": [2.31], "Cl4–Mo(l)": [2.31], "Cl5–Mo(l)": [2.4]}, "own_bonds_Å": {"Mo1–Cl2": 2.63, "Mo1–Cl3": 2.85, "Mo1–Cl5": 2.55}, "bader_charge_e": -1.72, "bader_charges_e": {"Mo1": 0.55, "Cl2": -0.59, "Cl3": -0.55, "Cl4": -0.56, "Cl5": -0.57}, "work_function_eV": {"the_layer_alone": 4.19, "with_it": 4.86}, "wavenumbers_cm-1": "74i 50 67 82 111 122 123 139 155 164 180 217 282 300 310", "structure_Å": "Mo1 0.00 0.00 3.49; Cl2 0.78 2.42 4.15; Cl3 -1.44 -2.04 4.87; Cl4 -2.52 1.05 4.93; Cl5 1.69 -1.19 4.98; Mo(l) 1.79 -1.75 2.64; Mo(l) -2.35 1.02 2.63; Mo(l) 2.11 0.68 1.57; Mo(l) 0.07 2.13 1.72; Mo(l) -0.49 -0.75 1.06; Mo(l) -1.69 -2.36 2.59; Mo(l) 2.63 3.18 2.58"}}, "notes": ["MoCl4* has no energy on this layer, as no state was found in which both stay whole."], "run_times": ["a search for a fragment's layers with the learned potential PET-MAD (100 atoms): 3,486 s on 16 vCPUs (AMD EPYC).", "anneals by molecular dynamics, and relaxations with a learned potential, and not DFT (96 atoms): 92 s on one shared H100.", "relaxations with a learned potential, and not DFT (96 atoms): 1 s on one shared H100.", "rev-vdW-DF2 relaxation of a slab in our DFT code, 5 runs (96 atoms): 127 to 279 s each on 16 vCPUs (AMD EPYC, Intel Xeon).", "rev-vdW-DF2 single point on a slab in our DFT code, with a search for lower electronic states, 4 runs (96 to 101 atoms): 31 to 712 s each on 16 vCPUs (AMD EPYC, Intel Xeon).", "a search for a fragment's poses with the learned potential PET-MAD (101 atoms): 2,046 s on 16 vCPUs (Intel Xeon).", "a search for a step's saddles with the learned potential PET-MAD (101 atoms): 2,212 s on 16 vCPUs (Intel Xeon).", "rev-vdW-DF2 search for a saddle and its ends in our DFT code, with the learned potential PET-MAD choosing the steps (101 atoms): 2,776 s on 16 vCPUs (AMD EPYC).", "r²SCAN+rVV10 single point on a slab in our DFT code, with a search for lower electronic states, 2 runs (96 to 101 atoms): 244 to 335 s each on 16 vCPUs (AMD EPYC, Intel Xeon).", "optB88-vdW single point on a slab in our DFT code, with a search for lower electronic states, 2 runs (96 to 101 atoms): 119 to 159 s each on 16 vCPUs (AMD EPYC, Intel Xeon).", "RPBE single point on a slab in our DFT code, with a search for lower electronic states, 2 runs (96 to 101 atoms): 61 to 129 s each on 16 vCPUs (AMD EPYC, Intel Xeon).", "rev-vdW-DF2 force constants of an adsorbate by finite differences in our DFT code (101 atoms): 673 s on 16 vCPUs (AMD EPYC)."]}